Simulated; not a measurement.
{"formula": "La2AuGaTe5", "space_group": "Cmc2_1", "property": "effective masses", "method": {"name": "r²SCAN+rVV10 without spin–orbit coupling or phonons, as the bare bands' conductivity masses, averaged over each edge's carriers at 300 K", "program": "The DFT code and BoltzTraP2 26.3.1"}, "notes": ["A carrier's mass is the harmonic mean over directions.", "The distance to the next band is the least at one k-point, among the states within 0.1 eV of the edge.", "Spin–orbit coupling on its heavy atoms can change the masses markedly.", "Coordinates of k are in the reciprocal axes of the conventional cell.", "The remaining notes are on the crystal's structure and ground state.", "The ground state's band edges weren't searched for again with spin–orbit coupling, so its gap with that may be too wide. The ground state's two gaps alone don't show whether spin–orbit coupling has inverted the bands.", "Without spin–orbit coupling, a narrow gap in r²SCAN+rVV10 of a compound of Sb, Te, Hg or Tl can be too wide as well as too narrow.", "With spin–orbit coupling a gap in r²SCAN+rVV10 is usually too narrow, unless the bands are inverted, so it needn't be nearer the real one than the gap without."], "caution": "Some of these results are doubtful; see the notes after them.", "values": {"electron_mass_mₑ": 0.21, "electron_masses_by_direction_mₑ": {"along a": 0.15, "along b": 0.19, "along c": 0.4}, "electron_density_of_states_mass_mₑ": 0.2, "effective_density_of_conduction_states_at_300_K_per_cm3": 2.3e+18, "conduction_bottom_at": "Γ", "distance_to_the_next_conduction_band_eV": 0.72, "hole_mass_mₑ": 0.66, "hole_masses_by_direction_mₑ": {"along b": 0.34, "along a": 1.0, "along c": 1.7}, "hole_density_of_states_mass_mₑ": 1.1, "effective_density_of_valence_states_at_300_K_per_cm3": 3e+19, "valence_top_at": "near k = (0.07, 0, 0)", "distance_to_the_next_valence_band_eV": 0.02}, "structure": {"cell": {"a": 4.426, "b": 19.579, "c": 12.845}, "sites": [["La", "4a", 0, 0.114, 0], ["La", "4a", 0, 0.1289, 0.3815], ["Au", "4a", 0, 0.2633, 0.5604], ["Ga", "4a", 0, 0.4201, 0.2217], ["Te", "4a", 0, 0.0428, 0.616], ["Te", "4a", 0, 0.3102, 0.0372], ["Te", "4a", 0, 0.3103, 0.3393], ["Te", "4a", 0, 0.3696, 0.689], ["Te", "4a", 0, 0.4986, 0.3962]], "relaxed_in": "r²SCAN+rVV10", "starting_structure": "a calculated one from the Alexandria database"}, "ground_state": {"method": "r²SCAN+rVV10", "program": "dft", "energy_above_hull_meV_per_atom": 74, "magnetic_order": "none"}, "notes_on_the_results": {"notes": ["Spin–orbit coupling may invert these bands, which would make these masses false."], "on_the_method": {"known_error": "Spin–orbit coupling takes much of this crystal's gap, so these masses can be far off, which our tests don't cover."}}, "run_times": {"this_property": ["r²SCAN+rVV10 single point with band energies, 7 runs (18 atoms, 80 k-points): from 18 s (bands at 1 k-point) to 3.1 min (bands at 320 k-points) on 16 vCPUs (AMD EPYC), summing to 11 min.", "BoltzTraP2, band interpolation and Boltzmann transport (18 atoms, 5 bands, 452 irreducible k-points): 9 s on 4 vCPUs (AMD EPYC).", "Together these used 2.9 vCPU-hours."]}}